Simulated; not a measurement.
{"formula": "Sr2PdSn6", "space_group": "Amm2", "property": "plasma frequency and Fermi velocity", "method": {"name": "r²SCAN", "program": "The DFT code and BoltzTraP2 26.3.1", "known_error": "In our tests on 28 metals, its plasma frequencies missed the measured ones by 13% in the median and were mostly too high, most of all in the magnets Fe and FeSn, at 1.7 and 2.6 times the measured."}, "notes": ["BoltzTraP2 interpolated the bands from 2530 irreducible k-points. The sums over the Fermi surface are at 300 K, without spin–orbit coupling. The plasma frequency is Drude's, unscreened. All electrons are taken to have one mean free path λ, which isn't calculated. Correlations that make electrons heavier are left out.", "The remaining notes are on the crystal's structure and ground state.", "r²SCAN puts grey tin, the reference for Sn, about 0.1 eV per atom too far below white tin, the metal (against the real difference in Mehl et al., arXiv:2010.07168). So a metal's formation energy can be about 0.1 eV too high for each Sn atom, as our fit to measured intermetallics also finds, with a wide scatter. That changes its energy above the hull only where elemental Sn is a competing phase."], "values": {"plasma_frequency_eV": 4.56, "rms_fermi_velocity_1e5_m_per_s": 7.97, "resistivity_times_mean_free_path_1e-16_ohm_m2": 20.1, "lowest_plasma_frequency_eV": 1.79, "highest_plasma_frequency_eV": 5.64, "resistivity_times_mean_free_path_along_best_axis_1e-16_ohm_m2": 13.7, "resistivity_times_mean_free_path_along_worst_axis_1e-16_ohm_m2": 96.3}, "structure": {"cell": {"a": 4.566, "b": 4.495, "c": 25.368}, "sites": [["Sr", "2a", 0, 0, 0], ["Sr", "2a", 0, 0, 0.3319], ["Pd", "2b", 0.5, 0, 0.5538], ["Sn", "2a", 0, 0, 0.6107], ["Sn", "2a", 0, 0, 0.7238], ["Sn", "2b", 0.5, 0, 0.1119], ["Sn", "2b", 0.5, 0, 0.2252], ["Sn", "2b", 0.5, 0, 0.4491], ["Sn", "2b", 0.5, 0, 0.8808]], "relaxed_in": "r²SCAN", "starting_structure": "a calculated one from the Alexandria database"}, "ground_state": {"method": "r²SCAN", "program": "dft", "energy_above_hull_meV_per_atom": 45, "magnetic_order": "none"}, "notes_on_the_results": {"notes": ["The plasma frequency is 5.64 eV along a, 5.24 along b and 1.79 along c, with a root mean square of 4.56. On their own k-mesh, these sums have 0.36 states per eV and atom at the Fermi level.", "The resistivity times λ is 13.7 × 10⁻¹⁶ Ω m² along a, 15.3 along b and 96.3 along c, with a harmonic mean of 20.1."]}, "run_times": {"this_property": ["r²SCAN single point with band energies, 10 runs (9 atoms, 243 k-points): from 18 s (bands at 79 k-points) to 1.8 min (bands at 1,265 k-points) on 16 vCPUs, summing to 7.8 min.", "BoltzTraP2, band interpolation and Boltzmann transport, 5 runs (9 atoms, 6 bands): from 8 s (79 irreducible k-points) to 47 s (2,530 irreducible k-points) on 4 vCPUs (AMD EPYC), summing to 86 s.", "Together these used 2.2 vCPU-hours."]}}